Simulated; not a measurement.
{"film": "organosilicate glass (SiCOH) with one methyl group to each Si", "gas": "He", "method": "Plane-wave PAW DFT in VASP 6.6.1, at Γ, in fixed periodic cells with one neutral molecule or atom of the gas. The learned potential PET-MAD-S 1.6, with D3, proposed the sites and paths, and chose the optimiser's steps. Any structure here was then relaxed on r²SCAN+rVV10's own forces, with a cutoff of 400 eV and VASP's standard PAW datasets for most non-metals. Those settings also gave the vibrations, and leave multiple bonds such as N₂'s about 1% too long. Energies are single points at those structures, with more accurate datasets and a cutoff of 600 eV, in r²SCAN+rVV10, rev-vdW-DF2, PBE0-D3(BJ) and r²SCAN. The last lacks long-range dispersion, and any of them may prefer another site or path than the first's. Spin is assumed to be absent. Energies have no zero-point or thermal term, unless they say so.", "cells": "The film is modelled by 5 periodic cells, with no surface, which were chosen from 12 for a low energy and a wide gap. Each was built from chosen groups, with no dangling bond, by Wooten, Winer and Weaire's bond switching on our own rough springs, at a chosen 1.3 g/cm³, so its chemistry is assumed, and a deposited film has more defects. The learned potential PET-MAD-S 1.6 then relaxed each, with or without a brief anneal, and kept whichever of 70 or more local disturbances lowered it, and r²SCAN+rVV10 relaxed it to zero stress. This case tried 5 of them, with their atoms relaxed again in VASP.", "check_against_measurements": "This case has no verdict of its own. r²SCAN+rVV10's medians, with zero-point energy, were compared with measurements by marks that were set beforehand. For He, Ne, H₂, O₂, Ar and N₂ in plain, melt-quenched amorphous SiO₂ they're 0.07 eV from silica glass's heats of solution on average, and five bind too strongly. That passes the mark of 0.1 eV, but is 64% of their mean size, so it shows little more than that they're small. SiO₂ of ordinary density that was built by bond switching does the same.", "known_errors": "These are in r²SCAN+rVV10, with percentages of the values' mean size. A case's cells scatter by 0.12 eV (33%) on average, as a standard deviation, so a median of five is itself rough. In cells of 22 films, nearly all of light elements, eight k-points, relaxing at the final settings, or single points in a second code (our DFT code) each moved the value by at most 0.006 eV (under 2%) on average, as did eight copies of the cell with one molecule, in the learned potential. A harder search from another seed found a site more than 0.05 eV lower in 1 of 30 cells, by 0.38 eV (57% of that one).", "film_alone": {"atoms_in_a_cell": {"Si": 22, "C": 22, "O": 33, "H": 66}, "density_g_per_cm3": 1.49, "median_gap_at_Γ_eV": {"r²SCAN+rVV10": 5.89, "rev-vdW-DF2": 5.12, "PBE0-D3(BJ)": 7.6, "r²SCAN": 6.04}}, "definitions": "A cell's energy of solution is that of moving one molecule or atom from the vacuum to the lowest site found in that cell, and is negative where it binds. The gas has to stay whole, with no new covalent bond, though it may bind to a metal's ion, and H₂O, NH₃, HF and H₂ to any cation. The potential relaxed it from dozens of starts in each cell, and r²SCAN+rVV10 from the lowest few of those. A real film also has rare sites that cells so small lack, which could hold the first of a gas more tightly. The gas's vibrations are harmonic, with the film held. One whose force constant is negative or under 0.05 eV/Å² is listed as soft, and is raised to that wherever it's used. The film's strain energy is that of its atoms as they stand, with the gas taken away, minus the relaxed film's. Two of the film's atoms count as bonded up to 0.33 Å beyond their covalent radii's sum, but not a metal to a metal, Si or Ge, nor two cations that only share an edge. A bond is listed as broken or made only if their distance also changes by more than 0.5 Å.", "cells_with_a_value": 5, "median_energy_of_solution_eV": {"r²SCAN+rVV10": -0.03, "rev-vdW-DF2": -0.04, "PBE0-D3(BJ)": -0.04, "r²SCAN": 0.01}, "methods_with_dispersion_agree": {"on_the_sign": true, "spread_eV": 0.01}, "r²SCAN+rVV10's_median_with_the_gas's_zero-point_energy_eV": -0.01, "by_cell": {"cell 1": {"energy_above_the_free_gas_eV": {"r²SCAN+rVV10": -0.03, "rev-vdW-DF2": -0.05, "PBE0-D3(BJ)": -0.04, "r²SCAN": 0.0}, "r²SCAN+rVV10": {"zero-point_energy_above_the_free_gas's_eV": 0.01, "gas's_wavenumbers_per_cm": [60, 80, 100], "nearest_contacts_Å": "He···H 2.74, He···H 2.74, He···H 2.88, He···H 3.00, He···O 3.08, He···O 3.14", "gas's_Bader_charge": -0.01, "from_its_centre_to_the_untouched_film's_nearest_atom_Å": 2.73, "film's_largest_move_Å": "H 0.03", "film's_strain_energy_eV": 0.0, "film's_bonds_changed": "none", "film's_atoms_within_4_Å_of_that_centre": "H -0.19 -1.87 1.99; H -1.43 1.58 1.72; H -1.65 -1.95 -1.32; H -2.83 0.53 -0.84; O 2.32 -1.32 -1.54; O 2.50 1.28 -1.40; O 2.74 1.13 1.22; H -1.17 1.51 -2.73; H 0.47 0.77 3.32; Si 2.77 2.14 -0.05; H 0.48 2.13 -2.75; H -1.24 -3.31 -0.27; O 1.54 3.20 0.09; O 1.47 -3.32 -0.08; C -2.03 -2.89 -0.91; C 0.22 -2.80 2.40; Si 3.08 -0.04 -2.16; C -2.06 2.27 2.29; C -0.55 2.36 -3.02; O -3.32 -1.60 1.27; Si 2.11 -2.92 -1.52"}}, "cell 2": {"energy_above_the_free_gas_eV": {"r²SCAN+rVV10": -0.02, "rev-vdW-DF2": -0.04, "PBE0-D3(BJ)": -0.03, "r²SCAN": 0.02}, "r²SCAN+rVV10": {"zero-point_energy_above_the_free_gas's_eV": 0.02, "gas's_wavenumbers_per_cm": [60, 100, 120], "nearest_contacts_Å": "He···H 2.63, He···H 2.64, He···H 2.71, He···H 2.83, He···H 2.86, He···H 2.96", "gas's_Bader_charge": -0.01, "from_its_centre_to_the_untouched_film's_nearest_atom_Å": 2.59, "film's_largest_move_Å": "H 0.09", "film's_strain_energy_eV": 0.0, "film's_bonds_changed": "none", "film's_atoms_within_4_Å_of_that_centre": "H -2.33 -1.14 -0.44; H 0.37 -1.28 -2.27; H 2.45 -0.93 0.69; H -2.24 0.78 1.55; H -0.10 2.68 -1.00; H -1.63 -0.65 2.39; O 0.92 0.71 2.82; H 1.38 2.83 -0.05; C -1.92 0.40 2.53; O 0.48 -1.88 2.74; C -2.83 -1.43 -1.37; Si 1.62 -0.76 2.96; C 2.93 -0.88 1.67; C -0.29 -1.60 -3.09; C 0.79 3.30 -0.84; Si -0.51 1.40 3.17; H -3.12 -0.51 -1.90; H -0.58 -0.71 -3.64; O -0.50 2.87 2.47; H -2.38 3.07 0.03; Si -1.77 -2.50 -2.43; H 3.57 0.01 1.68; H 1.39 3.27 -1.77; H 2.34 -2.78 -1.60"}}, "cell 3": {"energy_above_the_free_gas_eV": {"r²SCAN+rVV10": -0.03, "rev-vdW-DF2": -0.05, "PBE0-D3(BJ)": -0.04, "r²SCAN": 0.0}, "r²SCAN+rVV10": {"zero-point_energy_above_the_free_gas's_eV": 0.01, "gas's_wavenumbers_per_cm": ["soft", 70, 110], "nearest_contacts_Å": "He···H 2.62, He···H 2.69, He···H 2.98, He···H 3.02, He···H 3.03, He···H 3.07", "gas's_Bader_charge": -0.01, "from_its_centre_to_the_untouched_film's_nearest_atom_Å": 2.59, "film's_largest_move_Å": "H 0.07", "film's_strain_energy_eV": 0.0, "film's_bonds_changed": "none", "film's_atoms_within_4_Å_of_that_centre": "H 1.21 -0.11 -2.32; H 0.38 1.00 2.46; H -0.88 -2.44 1.47; H -0.78 1.62 -2.43; H -0.16 -2.02 -2.25; H 1.74 -2.44 -0.65; O -2.62 1.33 1.25; O -3.05 0.08 -1.07; H 2.01 0.31 2.63; H 3.29 0.20 0.48; H 1.46 1.61 -2.65; C 1.35 1.13 2.95; C 1.83 0.61 -2.87; H -1.61 -2.72 -1.52; H 1.88 -2.19 2.12; Si -3.65 0.37 0.42; H -0.09 3.59 -1.03; C -1.00 -2.69 -2.43; H 2.85 0.55 -2.48; H -3.03 -1.71 1.62; C -1.76 1.94 -2.81; H 3.22 -1.71 -1.27; C -0.95 -3.52 1.32; H -0.05 -3.85 0.79; C 2.78 -2.65 -0.94; O 2.39 2.97 1.02"}}, "cell 4": {"energy_above_the_free_gas_eV": {"r²SCAN+rVV10": -0.03, "rev-vdW-DF2": -0.04, "PBE0-D3(BJ)": -0.04, "r²SCAN": 0.01}, "r²SCAN+rVV10": {"zero-point_energy_above_the_free_gas's_eV": 0.02, "gas's_wavenumbers_per_cm": [60, 90, 110], "nearest_contacts_Å": "He···H 2.67, He···H 2.71, He···H 2.93, He···H 2.94, He···O 3.06, He···O 3.12", "gas's_Bader_charge": -0.01, "from_its_centre_to_the_untouched_film's_nearest_atom_Å": 2.59, "film's_largest_move_Å": "H 0.09", "film's_strain_energy_eV": 0.0, "film's_bonds_changed": "none", "film's_atoms_within_4_Å_of_that_centre": "H -0.73 2.48 -0.66; H 0.77 -2.46 0.84; H 1.90 1.86 1.24; H 2.85 -0.41 -0.56; O -2.37 -1.77 0.77; O 0.97 0.32 -2.94; H 2.10 -1.65 1.69; O -2.70 -0.70 -1.61; H -2.41 2.00 -0.91; C 1.83 -2.53 1.09; O 1.89 2.36 -1.58; C -1.69 2.81 -1.05; H 2.40 -2.49 0.16; H -1.44 -0.13 3.18; Si 2.33 1.05 -2.45; Si -3.48 -1.18 -0.26; C 3.39 -0.06 -1.45; C 2.61 2.69 1.14; H -3.77 1.04 0.83"}}, "cell 5": {"energy_above_the_free_gas_eV": {"r²SCAN+rVV10": -0.02, "rev-vdW-DF2": -0.04, "PBE0-D3(BJ)": -0.04, "r²SCAN": 0.01}, "r²SCAN+rVV10": {"zero-point_energy_above_the_free_gas's_eV": 0.02, "gas's_wavenumbers_per_cm": ["soft", 90, 110], "nearest_contacts_Å": "He···H 2.50, He···H 2.55, He···H 2.64, He···H 2.98, He···H 3.09, He···H 3.17", "gas's_Bader_charge": -0.01, "from_its_centre_to_the_untouched_film's_nearest_atom_Å": 2.4, "film's_largest_move_Å": "H 0.11", "film's_strain_energy_eV": 0.0, "film's_bonds_changed": "none", "film's_atoms_within_4_Å_of_that_centre": "H 0.37 -2.18 1.16; H 0.89 1.99 1.31; H -0.99 1.09 -2.20; H -0.88 -2.62 -1.11; H 2.34 -2.01 0.22; H 2.15 0.32 2.30; H -2.51 0.21 -1.93; O 2.76 0.37 -1.61; H -1.54 2.33 1.78; O -1.31 -0.55 3.07; C -2.05 1.04 -2.48; C 0.47 -2.58 2.18; O 1.48 -1.62 -2.77; C 1.27 3.01 1.43; H 1.36 -2.13 2.63; O -3.34 -0.02 1.48; Si 2.87 -1.20 -2.02; C -0.30 -3.47 -1.48; H -2.52 1.97 -2.15; O 0.50 3.62 -1.22; C 3.11 -2.24 -0.52; H 0.37 -3.79 -0.68; Si -2.59 0.43 2.86; Si -1.06 -2.17 3.11"}}}, "run_times": ["r²SCAN+rVV10 relaxation and vibrations of the free gas, in VASP (1 atoms): 45 s on 16 vCPUs (AMD EPYC).", "single points in r²SCAN+rVV10, then rev-vdW-DF2, then r²SCAN, then PBE0-D3(BJ), in VASP, 16 runs (1 to 144 atoms): 185 to 1,687 s each on 16 vCPUs (AMD EPYC, Intel Xeon).", "r²SCAN+rVV10 relaxation of the film alone, in VASP, 9 runs (143 atoms): 229 to 874 s each on 16 vCPUs (AMD EPYC, Intel Xeon).", "the search for sites and paths with the learned potential PET-MAD-S 1.6, 5 runs (144 atoms): 1,668 to 3,984 s each on 16 vCPUs (AMD EPYC).", "r²SCAN+rVV10 relaxation of the gas at a site, in VASP, 20 runs (144 atoms): 153 to 379 s each on 16 vCPUs (AMD EPYC, Intel Xeon).", "r²SCAN+rVV10 search for the saddle at a top, in VASP, 55 runs (144 atoms): 265 to 1,400 s each on 16 vCPUs (AMD EPYC, Intel Xeon).", "r²SCAN+rVV10 relaxations from both sides of the highest top, in VASP, 5 runs (144 atoms): 619 to 1,677 s each on 16 vCPUs (AMD EPYC, Intel Xeon).", "single points in r²SCAN+rVV10, in VASP, 10 runs (143 atoms): 206 to 378 s each on 16 vCPUs (AMD EPYC, Intel Xeon).", "r²SCAN+rVV10 vibrations of the gas in the held film, in VASP, 10 runs (144 atoms): 309 to 591 s each on 16 vCPUs (AMD EPYC, Intel Xeon).", "r²SCAN+rVV10 second search for a saddle, with the electrons converged to 1e-7 eV, in VASP, 2 runs (144 atoms): 431 to 599 s each on 16 vCPUs (Intel Xeon)."]}